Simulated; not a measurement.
{"film": "Mo", "face": "Mo(110)", "precursor": "Mo(N(CH3)2)4", "co_reactants": ["N2O"], "about": "A calculated cycle of thermal atomic layer deposition (ALD), in growth on one face of the film itself, so it says nothing of nucleation on another material. Its values are calculated, and use a measurement only where they say so. The precursor and the process may never have been tried, and volatility wasn't calculated. * marks an adsorbed species, (g) a gas and (s) a solid. Formulas show which atoms are joined, and no multiple bonds.", "caveat": "In rev-vdW-DF2's tests of this slab with Cl, CO and an adatom, a finer k-mesh than the energies' moved an energy of adsorption by up to 0.03 eV (1.5%), a wider cell (where the site was the same) by 0.02 eV (0.8%), and more held layers by 0.02 eV (0.9%), where the percentages are of those energies' mean size.", "series": ["Thermal ALD on Mo(110) with N2O, in which the metal's precursor changes", "Thermal ALD on Mo(110) from Mo(N(CH3)2)4, in which the co-reactant changes", "Thermal ALD from Mo(N(CH3)2)4 and N2O, in which the film or its face changes"], "conditions": "Mo(N(CH3)2)4 at 10 Pa for 2 s, then N2O at 100 Pa for 10 s, each followed by 5 s in vacuum.", "method": {"slab": "The slab was cut from the crystal at rev-vdW-DF2's lattice (a = 3.149 Å), and is 6.7 Å thick, with its lowest 50% of atoms held.", "dft": "Plane-wave PAW DFT in our DFT code. Each adsorbed fragment and each step was calculated alone on a slab about 11 to 14 Å wide. Learned potentials proposed poses and paths, and rev-vdW-DF2 gave the structures and the adsorbates' harmonic vibrations. r²SCAN+rVV10, optB88-vdW and RPBE are single points on those. optB88-vdW is close kin to rev-vdW-DF2, so their agreement shows little. RPBE has no dispersion, and can leave a molecule unbound on those structures, which acts as a false barrier to its landing, so its kinetics means little for bulky precursors.", "network": "The steps were listed by rule: the loss of each ligand, the scissions of small fragments, chosen transfers of H and of ligands, and the ways to volatile products. A step outside that list may be faster. A metal complex or silane that any of our cycles doses is taken only in the pose in which it lands, even where a step makes it on the face. Some have a form that is lower by 0.2 to about 2 eV, so such a step can be far too slow. A larger ligand breaks down only by the one or two routes that a rough search with the learned potential PET-MAD found easiest, and takes H in one order. That choice matters: for one Ru precursor, adding other cycles' carbon fragments cut the growth 7 to 600 times, and the precursor's own deposition thousands of times.", "rates": "Harmonic transition-state theory, on the adsorbates' own modes less a saddle's lowest, with those under 50 cm⁻¹ raised to that, and ideal gases with their full entropy. There's no tunnelling, and equivalent paths count once. Diffusion and a molecule's landing in its adsorbed state are assumed to have no barrier. An atom joins or leaves a solid, with no barrier, as a bare adatom. On a flat face a lone one usually lies well above the solid, so the last ligand may leave more easily at a real step or island. A metal atom can also do so with one of the face's O, as at a kink, and in a further run with one halogen. Either can give etching, which may or may not be real. Where DFT's layers of a compound film's own elements, or of Al or Zn, gather into islands, atoms also pass straight between those and the solids, which can speed etching as well as growth, though a step's values are a lone adatom's. Other atoms first have to leave theirs.", "simulation": "Our own mean-field rate equations, with 15 sites a nm² and nothing fitted to measurements, ran from the clean face for up to 100 cycles. Residues can go on building up for thousands, so even a growth that isn't marked as still changing may later fall, or stop. By-products never return, one with a metal, Si or B but no C or H leaves no faster than its vapour pressure in that functional allows (where it isn't also a reactant, and the calculated solids and 100 Pa of O2 can make it up; RPBE's is often many powers of ten above the others', and can give false etching), and the face keeps its structure. In a cycle, residues stay on top and block the face, and a solid that their chemical potentials favour is only noted. The precursor was also run by itself, on the steps that all its cycles on this face share, and once more with its metal's carbides, nitrides, oxides and phosphides free to grow and one atomic layer of the film within reach. Any carbon of its own can also become graphite, with no barrier, in a third such run, and in no other. In those three its own O, and its N except on a nitride, are crowded as its other fragments are. No other solid has a surface of its own, so the model can miss the growth of an oxide that ends a real window. The cycles ended sooner only where they repeated exactly, or were very slow to integrate. Any others are marked as still changing if their deposit varied by over 5% plus 0.005 atoms a nm² in the last 30, unless they swing. A swing's mean can depend on the time steps. Bare foreign adatoms that are under 1e-20 a site name no solid, unless the face also holds islands of them, or bare carbon chains.", "crowding": "A fragment's binding weakens as in DFT's layers of it, or of one with the same two or more atoms other than H, and steeply beyond the densest, which a small cell can make too sharp for a large ligand. Any other, and NH3, is raised by the layer's spreading pressure times its van der Waals footprint, and if it's volatile by at most its binding. Any attraction in DFT's layers is left out, unless single atoms gather into islands. A gas with a calculated vapour pressure counts as volatile above 1e-4 Pa, a sharp switch that can itself start or stop the growth. Only this cycle's own layers lend their curves, so another cycle on this face may crowd the same fragment differently. A molecule that may lie on top of the layer takes almost no room, so one that evaporates slowly can pile up past a layer. A metal complex's saddle is raised as its reactants are, and any other by the mean of its two sides. There are no hydrogen bonds between unlike species, so NH3 and H2O are hindered too much. In 5678 of our rev-vdW-DF2 calculations of a fragment or a saddle in a layer of another, made after this rule was chosen, the mean rise was 0.52 eV, and 0.80 eV by this rule, whose mean error was 0.50 eV (77% of the rises' mean size). 40% of those layers were of O, CO, Cl or F, and 75% on pure metals. A full layer can jam, since a step's products need their whole size in it, which can give a false lack of growth. Growth can be very sensitive to those sizes: making one residue 7% smaller cut one cycle's a hundredfold, and giving fragments that differ only in H their own sizes, in place of one, moved some onsets by over 200 K, in several functionals alike. The model also assumes that H crowds only H, that bare metal atoms crowd only each other, that a co-reactant's own O, N, halogen, Si, B, Al or Zn species crowd only each other (but for O beside a halide or oxide precursor), and that all the rest crowd each other. In DFT's layers those groups do crowd each other. The assumption stands in for a real layer's defects and for reactions on top of it, so the groups' amounts can add up to more than a real face holds. One further run has a single group. Where a layer was calculated in two cells, and its lone fragment binds more strongly in the wider one than in the narrower, that gain is left out, as is any smaller repulsion."}, "checks_against_measurements": ["This model missed our pass mark against published processes (70% of each outcome right, and temperatures within 50 K, better than guessing their median and 75% in order). So did an earlier version, whose cases guided its changes. It ran at its own doses, on flat faces, and is fitted to no case, but wasn't built blind to any. Growth counted, self-limited or not, at any temperature that the paper tried, unless one foreign solid stayed favoured. The figures are rev-vdW-DF2's. Its new cases are too few for a pass. Of 6 processes that grew the metal, it grew it in 3, but all of those are just old cases with one more dose. In 6 that grew an oxide or a nitride, it grew no metal, but nothing else either. For 7 precursors, its temperatures of decomposition were a mean 219 K from the published ones (42% of the absolute temperature; +162 K with its sign), or 120 K (23%; +40 K) if their carbon can become graphite, against 85 K for guessing their median. Many of the published ones are only upper bounds, and one is disputed. On the old cases, which are no test of the changes, it grew the metal in 19 of the 24 that did (RPBE in 4, and rev-vdW-DF2 in 2 if every adsorbate crowds every other), and wrongly in 3 of the 11 that didn't. It was off by 78 K (16%; +58 K) in 18 lowest reported temperatures of growth, against 47 K for guessing, and by 267 K (50%; +255 K) in 8 of decomposition, or 126 K (24%; +37 K) with graphite, against 86 K. Temperatures outside 50 to 650 °C count as those ends, and without graphite 9 of the 15 precursors didn't decompose below 650 °C. Most of the processes that grew the metal burn the ligands of Ru, Rh or Ir, and none confirms the model's growth from a chloride, or of a silicide or an aluminide.", "Against the tabulated enthalpies of 26 whole reactions of 12 precursors (halides, carbonyls and RuO₄), for each molecule of precursor, the mean absolute error was 1.57 eV (47% of the mean size) in rev-vdW-DF2, 1.59 (47%) in r²SCAN+rVV10, 1.94 (57%) in optB88-vdW and 1.76 (52%) in RPBE. Every one was too far uphill in every method, so the methods' spread doesn't show this error. VASP repeated three of them in all but RPBE, and was a further 0.05 to 0.36 eV uphill (2% to 13% of the error). In rev-vdW-DF2, 93 differences between them of over 0.3 eV (5.1 on average) were 15% off, and 95% had the right sign. So rev-vdW-DF2 missed our pass mark (0.5 eV and 15%). For 3 that burn two precursors' ligands, the mean absolute error was 5.53 eV (8.9% of the mean size) in rev-vdW-DF2, 4.46 (7.1%) in r²SCAN+rVV10, 5.67 (9.1%) in optB88-vdW and 4.88 (7.8%) in RPBE. So rev-vdW-DF2 missed our pass mark (the same).", "Against 15 barriers of small molecules on Ru, Rh, Ir and NiAl, derived from measurements (three are those of functionals that match molecular beams, one of them RPBE), the mean absolute error was 0.41 eV (46% of the mean size) in rev-vdW-DF2, 0.50 (55%) in r²SCAN+rVV10, 0.35 (39%) in optB88-vdW and 0.16 (18%) in RPBE. On average rev-vdW-DF2 put the 7 from the gas 0.56 eV (77%) too low, the 5 splittings on the surface 0.29 eV (31%) too low and the 3 recombinations 0.28 eV (22%) too high. In rev-vdW-DF2, 29 differences between them of over 0.2 eV (0.87 on average) were 58% off, and 86% had the right sign. So rev-vdW-DF2 missed our pass mark (0.2 eV and 25%, with differences under 50% off and 85% right in sign). RPBE met it. Trends between faces are barely tested. No measured case had a halogen, a precursor or a large ligand, or was on Mo or a silicide.", "Against 9 binding energies of H, O and small molecules on Ru, Rh and Ir, derived from measurements, the mean absolute error was 0.33 eV (29% of the mean size) in rev-vdW-DF2, 0.49 (43%) in r²SCAN+rVV10, 0.33 (29%) in optB88-vdW and 0.29 (25%) in RPBE. In rev-vdW-DF2, all of them were too strong. RPBE's error is mostly that of NH₃ and two alkanes, which it binds too weakly or not at all. In rev-vdW-DF2, 7 differences between them of over 0.2 eV (0.61 on average) were 25% off, and 100% had the right sign. So rev-vdW-DF2 missed our pass mark (0.2 eV and 25%, with differences under 50% off and 85% right in sign). Trends between faces are barely tested. No measured case had a halogen, a precursor or a large ligand, or was on Mo or a compound."], "this_network": {"fragments": 71, "steps": {"with a saddle": 132, "with no saddle on their lowest proposed path": 3, "with an estimated top": 5, "dropped, since a fragment of theirs falls apart by itself": 1}, "layers": 17}, "how_steps_are_given": "Each functional's list is the reaction energy and the barrier (electronic, in eV), and log10 of the rate constant per second at 200, 300 and 400 °C. All are for the bare face, and count from reactants that lie apart, so crowding changes them. A rate is the constant times each reactant's coverage, and a landing's is for one site at its dose's pressure. The bonds and the prefactor are rev-vdW-DF2's, and the prefactor goes with the electronic barrier at 300 °C. The lists of fastest steps rank only scissions, chosen transfers and desorption, and not additions or most other reverse steps, which may be faster.", "cycle": {"simulation": "rev-vdW-DF2's at 475 °C", "outcome": "self-limited growth, with solid MoN favoured", "its last cycle's balance for each Mo atom, to two figures, without traces but with side reactions, which an endless supply of gas can make huge": "Mo(N(CH3)2)4(g) + 4e+07 N2O(g) → Mo(s) + 2.9 CO2(g) + 0.067 HCN(g) + 5 CO(g) + 12 H2(g) + 4e+07 N2(g) + 2e+07 O2(g)", "route": "One closed route along that cycle's net flows, for one unit of Mo. Others run beside it, so its net reaction needn't be the balance.", "net": {"reaction": "Mo(N(CH3)2)4(g) + 8 N2O(g) → Mo(s) + 8 CO(g) + 12 H2(g) + 10 N2(g)", "electronic energy, and free energy at 200, 300 and 400 °C with each gas at 1 bar, in eV": {"rev-vdW-DF2": [-5.43, -22.63, -25.54, -28.48], "r²SCAN+rVV10": [-4.87, -22.07, -24.98, -27.92], "optB88-vdW": [-6.66, -23.86, -26.77, -29.71], "RPBE": [-8.01, -25.21, -28.12, -31.06]}, "agreement": "The functionals agree on the sign at 300 °C, where they differ by up to 3.14 eV, or 12% of its mean size.", "by_other_methods": {"about": "Enthalpy at 298 K, partly from measurement. The gases and the solid's free atoms are in each method, in Gaussians, with rev-vdW-DF2's vibrations. The atoms condense by their elements' measured enthalpies of sublimation (CRC Handbook, 2000), and a compound forms from its elements in rev-vdW-DF2. It has no spin–orbit coupling, whose lowering of a heavy atom would put deposition further downhill. No rate or simulation uses it. Against the tabulated enthalpies of 12 reductions of gaseous halides and oxides by H₂, the mean absolute error was 0.46 eV (20% of the mean size) in ωB97M-V, 0.55 (23%) in ωB97M(2) and 0.35 (15%) in CCSD(T). So ωB97M-V missed our pass mark (0.5 eV and 15%). On the 26 reactions by which the slabs' methods were checked, the mean absolute error was 0.72 eV (21% of the mean size) in ωB97M-V, 0.85 (25%) in ωB97M(2) and 0.32 (9.4%) in CCSD(T). On the 3 that burn ligands, the mean absolute error was 1.68 eV (2.7% of the mean size) in ωB97M-V, 1.68 (2.7%) in ωB97M(2) and 0.32 (2.1%) in CCSD(T) (on the 1 that gave a value). No scored case had Rh or Ir.", "enthalpy_at_25_°C_eV": {"CCSD(T)": -17.81, "ωB97M-V": -17.08, "ωB97M(2)": -16.76}}}, "doses": [{"dose": "Mo(N(CH3)2)4", "sum": "Mo(N(CH3)2)4(g) + 8 O* → Mo(s) + 8 CO(g) + 12 H2(g) + 2 N2(g)", "steps": [{"step": "Mo(N(CH3)2)4(g) → Mo(N(CH3)2)4*", "rev-vdW-DF2": [-4.01, 0.0, 3.7, 3.6, 3.6], "r²SCAN+rVV10": [-4.4, 0.0, 3.7, 3.6, 3.6], "optB88-vdW": [-3.98, 0.0, 3.7, 3.6, 3.6], "RPBE": [-0.48, 0.0, -0.5, -1.3, -1.8]}, {"step": "Mo(N(CH3)2)4* → Mo(N(CH3)2)3* + N(CH3)2*", "rev-vdW-DF2": [-1.55, 0.05, 12.4, 12.5, 12.6], "r²SCAN+rVV10": [-1.57, 0.05, 12.4, 12.5, 12.5], "optB88-vdW": [-1.57, 0.04, 12.5, 12.6, 12.6], "RPBE": [-2.1, 0.0, 13.0, 13.1, 13.1], "bonds_at_the_saddle": "Mo–N 2.77 Å", "log10_prefactor": 12.9}, {"step": "Mo(N(CH3)2)3* → Mo(N(CH3)2)2* + N(CH3)2*", "rev-vdW-DF2": [-0.82, 0.54, 7.4, 8.4, 9.0], "r²SCAN+rVV10": [-0.87, 0.54, 7.3, 8.3, 9.0], "optB88-vdW": [-0.78, 0.54, 7.3, 8.3, 9.0], "RPBE": [-0.64, 0.5, 7.8, 8.7, 9.3], "bonds_at_the_saddle": "Mo–N 2.90 Å", "log10_prefactor": 13.1}, {"step": "Mo(N(CH3)2)2* → Mo(CH3NCH2)(N(CH3)2)* + H*", "rev-vdW-DF2": [-0.77, 0.82, 5.5, 6.7, 7.5], "r²SCAN+rVV10": [-0.88, 0.84, 5.3, 6.5, 7.4], "optB88-vdW": [-0.64, 0.95, 4.1, 5.6, 6.6], "RPBE": [-0.55, 1.03, 3.3, 4.9, 6.0], "bonds_at_the_saddle": "C–H 1.37 Å", "log10_prefactor": 13.9}, {"step": "Mo(CH3NCH2)(N(CH3)2)* → Mo(N(CH3)2)* + CH3NCH2*", "rev-vdW-DF2": [0.54, 0.98, 2.6, 4.5, 5.8], "r²SCAN+rVV10": [0.56, 1.04, 2.1, 4.0, 5.3], "optB88-vdW": [0.53, 0.95, 2.9, 4.7, 6.0], "RPBE": [0.47, 0.94, 3.2, 4.9, 6.1], "bonds_at_the_saddle": "Mo–N 2.92 Å", "log10_prefactor": 13.1}, {"step": "Mo(N(CH3)2)* → Mo* + N(CH3)2*", "rev-vdW-DF2": [-0.13, 0.48, 7.9, 8.7, 9.4], "r²SCAN+rVV10": [-0.15, 0.46, 8.1, 9.0, 9.5], "optB88-vdW": [-0.12, 0.48, 7.9, 8.7, 9.3], "RPBE": [-0.07, 0.55, 7.1, 8.1, 8.8], "bonds_at_the_saddle": "Mo–N 2.54 Å", "log10_prefactor": 13.0}, {"step": "N(CH3)2* → CH3NCH2* + H*", "times": "3", "rev-vdW-DF2": [-0.8, 0.67, 7.1, 8.1, 8.8], "r²SCAN+rVV10": [-0.91, 0.65, 7.3, 8.3, 8.9], "optB88-vdW": [-0.7, 0.78, 5.9, 7.1, 8.0], "RPBE": [-0.68, 0.76, 6.1, 7.3, 8.1], "bonds_at_the_saddle": "C–H 1.40 Å", "log10_prefactor": 14.0}, {"step": "CH3NCH2* → CH3NCH* + H*", "times": "4", "rev-vdW-DF2": [-0.65, 0.35, 10.7, 11.2, 11.5], "r²SCAN+rVV10": [-0.75, 0.35, 10.7, 11.2, 11.5], "optB88-vdW": [-0.62, 0.38, 10.4, 10.9, 11.3], "RPBE": [-0.59, 0.38, 10.4, 10.9, 11.3], "bonds_at_the_saddle": "C–H 1.55 Å", "log10_prefactor": 14.3}, {"step": "CH3NCH* → CH3N* + CH*", "times": "4", "rev-vdW-DF2": [-1.0, 0.79, 5.2, 6.6, 7.6], "r²SCAN+rVV10": [-1.09, 0.85, 4.6, 6.1, 7.2], "optB88-vdW": [-1.04, 0.75, 5.6, 7.0, 7.9], "RPBE": [-1.05, 0.79, 5.2, 6.6, 7.6], "bonds_at_the_saddle": "C–N 1.96 Å", "log10_prefactor": 13.5}, {"step": "CH3N* → CH2N* + H*", "times": "4", "rev-vdW-DF2": [-0.17, 0.48, 8.4, 9.0, 9.5], "r²SCAN+rVV10": [-0.22, 0.47, 8.4, 9.0, 9.5], "optB88-vdW": [-0.12, 0.54, 7.6, 8.4, 9.0], "RPBE": [-0.05, 0.58, 7.2, 8.1, 8.7], "bonds_at_the_saddle": "C–H 1.56 Å", "log10_prefactor": 13.2}, {"step": "CH2N* → HCN* + H*", "times": "4", "rev-vdW-DF2": [-0.71, 0.38, 10.4, 10.9, 11.2], "r²SCAN+rVV10": [-0.86, 0.31, 11.2, 11.5, 11.8], "optB88-vdW": [-0.62, 0.48, 9.3, 10.0, 10.5], "RPBE": [-0.59, 0.49, 9.3, 9.9, 10.4], "bonds_at_the_saddle": "C–H 1.35 Å", "log10_prefactor": 14.2}, {"step": "HCN* → CN* + H*", "times": "4", "rev-vdW-DF2": [-0.12, 1.12, 2.9, 4.8, 6.1], "r²SCAN+rVV10": [-0.18, 1.14, 2.7, 4.6, 5.9], "optB88-vdW": [-0.11, 1.14, 2.7, 4.6, 5.9], "RPBE": [-0.08, 1.16, 2.5, 4.4, 5.8], "bonds_at_the_saddle": "C–H 1.65 Å", "log10_prefactor": 14.6}, {"step": "CN* → C* + N*", "times": "4", "rev-vdW-DF2": [-0.51, 1.45, -1.8, 0.8, 2.7], "r²SCAN+rVV10": [-0.58, 1.51, -2.5, 0.3, 2.2], "optB88-vdW": [-0.52, 1.43, -1.6, 1.0, 2.8], "RPBE": [-0.43, 1.41, -1.4, 1.2, 3.0], "bonds_at_the_saddle": "C–N 1.88 Å", "log10_prefactor": 13.6}, {"step": "CH* → C* + H*", "times": "4", "rev-vdW-DF2": [-0.01, 1.11, 2.3, 4.2, 5.5], "r²SCAN+rVV10": [-0.03, 1.18, 1.5, 3.5, 4.9], "optB88-vdW": [0.04, 1.17, 1.6, 3.6, 5.0], "RPBE": [0.16, 1.24, 0.9, 3.0, 4.5], "bonds_at_the_saddle": "C–H 1.53 Å", "log10_prefactor": 13.9}, {"step": "C* + O* → CO*", "times": "8", "rev-vdW-DF2": [1.73, 2.56, -13.8, -9.0, -5.7], "r²SCAN+rVV10": [1.88, 2.79, -16.1, -11.0, -7.4], "optB88-vdW": [1.71, 2.54, -13.5, -8.8, -5.5], "RPBE": [1.4, 2.42, -12.3, -7.8, -4.7], "bonds_at_the_saddle": "C–O 1.88 Å", "log10_prefactor": 13.5}, {"step": "CO* → CO(g)", "times": "8", "rev-vdW-DF2": [1.97, 1.97, -4.7, -1.1, 1.4], "r²SCAN+rVV10": [2.17, 2.17, -6.7, -2.8, -0.1], "optB88-vdW": [1.91, 1.91, -4.0, -0.5, 1.8], "RPBE": [1.45, 1.45, 0.9, 3.5, 5.3], "log10_prefactor": 16.2}, {"step": "2 N* → N2*", "times": "2", "rev-vdW-DF2": [1.97, 2.59, -13.7, -8.9, -5.6], "r²SCAN+rVV10": [2.1, 2.78, -15.8, -10.7, -7.0], "optB88-vdW": [2.07, 2.63, -14.1, -9.3, -5.8], "RPBE": [2.01, 2.6, -13.8, -9.0, -5.6], "bonds_at_the_saddle": "N–N 1.82 Å", "log10_prefactor": 13.8}, {"step": "N2* → N2(g)", "times": "2", "rev-vdW-DF2": [1.61, 1.61, -0.6, 2.4, 4.4], "r²SCAN+rVV10": [1.8, 1.8, -2.6, 0.7, 3.0], "optB88-vdW": [1.5, 1.5, 0.6, 3.3, 5.2], "RPBE": [0.78, 0.78, 8.3, 9.7, 10.6], "log10_prefactor": 16.5}, {"step": "2 H* → H2*, with no saddle by assumption", "times": "12", "note": "Many starts of H2* fell apart as they relaxed on the learned potential PET-MAD, so the simulation lets it split and rejoin with no saddle, beside any path that has one. DFT didn't test that.", "reaction_energy_eV": {"rev-vdW-DF2": 1.01, "r²SCAN+rVV10": 1.13, "optB88-vdW": 0.99, "RPBE": 0.95}}, {"step": "H2* → H2(g)", "times": "12", "rev-vdW-DF2": [0.4, 0.4, 10.5, 11.1, 11.6], "r²SCAN+rVV10": [0.49, 0.49, 9.5, 10.3, 10.9], "optB88-vdW": [0.35, 0.35, 11.0, 11.6, 11.9], "RPBE": [0.21, 0.21, 12.6, 12.8, 13.0], "log10_prefactor": 14.7}, {"step": "Mo* → Mo(s)", "reaction_energy_eV": {"rev-vdW-DF2": -1.12, "r²SCAN+rVV10": -1.18, "optB88-vdW": -1.03, "RPBE": -0.99}}]}, {"dose": "N2O", "sum": "8 N2O(g) → 8 N2(g) + 8 O*", "steps": [{"step": "N2O(g) → N2* + O*", "times": "8", "note": "No minimum was found for N2O*, whose pieces stand for it.", "rev-vdW-DF2": [-6.13, 0.0, 5.1, 5.0, 5.0], "r²SCAN+rVV10": [-6.61, 0.0, 5.1, 5.0, 5.0], "optB88-vdW": [-6.16, 0.0, 5.1, 5.0, 5.0], "RPBE": [-4.94, 0.0, 5.1, 5.0, 5.0]}, {"step": "N2* → N2(g)", "times": "8", "values": "as above"}]}]}, "competing_reactions": {"fastest_steps_of_each_reactant_and_ligand": {"Mo(N(CH3)2)4*": [{"step": "Mo(N(CH3)2)4* → Mo(N(CH3)2)3* + N(CH3)2*", "values": "as above"}, {"step": "Mo(N(CH3)2)4* → Mo(CH3NCH2)(N(CH3)2)3* + H*", "rev-vdW-DF2": [-1.2, 0.39, 10.0, 10.6, 10.9], "r²SCAN+rVV10": [-1.3, 0.44, 9.6, 10.2, 10.6], "optB88-vdW": [-1.07, 0.45, 9.4, 10.0, 10.5], "RPBE": [-1.12, 0.21, 11.9, 12.1, 12.3], "bonds_at_the_saddle": "C–H 1.51 Å", "log10_prefactor": 14.0}, {"step": "Mo(N(CH3)2)4* + O* → Mo(CH3NCH2)(N(CH3)2)3* + OH*", "rev-vdW-DF2": [-0.09, 1.25, 1.9, 3.9, 5.4], "r²SCAN+rVV10": [-0.13, 1.31, 1.2, 3.4, 4.9], "optB88-vdW": [0.04, 1.38, 0.5, 2.8, 4.4], "RPBE": [-0.01, 1.34, 0.9, 3.1, 4.7], "bonds_at_the_saddle": "C–H 1.48 Å, H–O 1.24 Å", "log10_prefactor": 14.9}, {"step": "Mo(N(CH3)2)4* → Mo(N(CH3)2)4(g)", "rev-vdW-DF2": [4.01, 4.01, -20.4, -13.1, -7.9], "r²SCAN+rVV10": [4.4, 4.4, -24.6, -16.5, -10.9], "optB88-vdW": [3.98, 3.98, -20.1, -12.8, -7.7], "RPBE": [0.48, 0.48, 13.0, 13.1, 13.1], "log10_prefactor": 22.2}], "N(CH3)2*": [{"step": "N(CH3)2* → CH3NCH2* + H*", "values": "as above"}]}, "the_precursor_alone": {"about": "One dose and purge of the precursor on the clean face at 400 °C, in rev-vdW-DF2's simulation.", "gases_given_off_less_taken_up_per_nm2": {"H2(g)": 12, "Mo(N(CH3)2)4(g)": -1.0, "N2(g)": 0.11}, "left_on_each_nm2": {"N*": 3.9, "C2*": 3.8, "C*": 0.65}, "one_of_its_routes": "Mo(N(CH3)2)4(g) → Mo(s) + 12 H2(g) + 4 C2* + 4 N*", "steps": [{"step": "Mo(N(CH3)2)4(g) → Mo(N(CH3)2)4*", "values": "as above"}, {"step": "Mo(N(CH3)2)4* → Mo(N(CH3)2)3* + N(CH3)2*", "values": "as above"}, {"step": "Mo(N(CH3)2)3* → Mo(N(CH3)2)2* + N(CH3)2*", "values": "as above"}, {"step": "Mo(N(CH3)2)2* → Mo(CH3NCH2)(N(CH3)2)* + H*", "values": "as above"}, {"step": "Mo(CH3NCH2)(N(CH3)2)* → Mo(N(CH3)2)* + CH3NCH2*", "values": "as above"}, {"step": "Mo(N(CH3)2)* → Mo* + N(CH3)2*", "values": "as above"}, {"step": "N(CH3)2* → CH3NCH2* + H*", "times": "3", "values": "as above"}, {"step": "CH3NCH2* → CH3NCH* + H*", "times": "4", "values": "as above"}, {"step": "CH3NCH* → CH3N* + CH*", "times": "4", "values": "as above"}, {"step": "CH3N* → CH2N* + H*", "times": "4", "values": "as above"}, {"step": "CH2N* → HCN* + H*", "times": "4", "values": "as above"}, {"step": "HCN* → CN* + H*", "times": "4", "values": "as above"}, {"step": "CN* → C* + N*", "times": "4", "values": "as above"}, {"step": "CH* → C* + H*", "times": "4", "values": "as above"}, {"step": "2 C* → C2*", "times": "4", "rev-vdW-DF2": [-0.13, 1.65, -4.3, -1.3, 0.9], "r²SCAN+rVV10": [-0.1, 1.72, -5.0, -1.9, 0.4], "optB88-vdW": [-0.21, 1.57, -3.5, -0.6, 1.4], "RPBE": [-0.35, 1.39, -1.5, 1.1, 2.8], "bonds_at_the_saddle": "C–C 2.06 Å", "log10_prefactor": 13.2}, {"step": "2 H* → H2*, with no saddle by assumption", "times": "12", "values": "as above"}, {"step": "H2* → H2(g)", "times": "12", "values": "as above"}, {"step": "Mo* → Mo(s)", "values": "as above"}]}, "by_thermodynamics": {"about": "Each reactant's most favourable overall reaction by itself or with the film, whatever its rate, among the calculated solids and this network's gases, by rev-vdW-DF2's free energy at 300 °C.", "Mo(N(CH3)2)4": {"reaction": "23 Mo(s) + Mo(N(CH3)2)4(g) → 8 Mo2C(s) + 4 Mo2N(s) + 12 H2(g)", "electronic energy, and free energy at 200, 300 and 400 °C with each gas at 1 bar, in eV": {"rev-vdW-DF2": [-6.61, -15.47, -16.73, -18.03], "r²SCAN+rVV10": [-4.98, -13.84, -15.09, -16.4], "optB88-vdW": [-6.14, -14.99, -16.25, -17.55], "RPBE": [-2.38, -11.24, -12.49, -13.79]}, "agreement": "The functionals agree on the sign at 300 °C, where they differ by up to 4.24 eV, or 28% of its mean size."}, "N2O": {"reaction": "9/2 Mo(s) + N2O(g) → 2 Mo2N(s) + 1/2 MoO2(s)", "electronic energy, and free energy at 200, 300 and 400 °C with each gas at 1 bar, in eV": {"rev-vdW-DF2": [-5.69, -4.91, -4.74, -4.58], "r²SCAN+rVV10": [-5.88, -5.11, -4.93, -4.77], "optB88-vdW": [-5.9, -5.13, -4.95, -4.79], "RPBE": [-3.87, -3.09, -2.92, -2.76]}, "agreement": "The functionals agree on the sign at 300 °C, where they differ by up to 2.03 eV, or 46% of its mean size."}}, "decomposition_in_the_gas": {"method": "Single points in Gaussian bases in our DFT code, on PBE0-D3(BJ) structures, for the single steps that a search with the learned potential OrbMol-v2 found likeliest. Saddles have transition-state theory's rates, and bonds that break without one a ceiling, from rejoining at every collision. The rates are for 10 Pa of the vapour in 100 Pa of N2, and are forward ones alone, so less is lost where the products rejoin. Surfaces, chains and routes of several steps aren't counted, and can be far faster. Against 5 measured rates of silanes' and aluminium alkyls' eliminations at high pressure, the rates were off by a mean factor of 18.1 in ωB97M-V, 19.8 in PBE0-D3(BJ) and 86.0 in r²SCAN-D4. As free-energy barriers, in ωB97M-V, 8 differences between them of over 0.2 eV (0.68 on average) were 29% off, and 100% had the right sign. So ωB97M-V missed our pass mark (tenfold, with differences under 50% off and 85% right in sign). No transition metal's rate was checked, nor the slowing at low pressure. These rates aren't in the simulation.", "Mo(N(CH3)2)4": {"fastest_at_400_°C": "Mo(N(CH3)2)4 → Mo(N(CH3)2)3(CH3N) + CH3", "log10 of a ceiling on the calculated channels' forward rate per second at 200, 300 and 400 °C": {"ωB97M-V": [-1.0, 2.5, 5.1], "PBE0-D3(BJ)": [0.7, 4.1, 6.2], "r²SCAN-D4": [4.8, 6.6, 6.8], "ωB97M(2)": [0.7, 4.1, 6.2]}}, "N2O": {"fastest_at_400_°C": "N2O → N2 + O", "doubts": ["Some of these results are doubtful; see the notes after them."], "log10 of a ceiling on the calculated channels' forward rate per second at 200, 300 and 400 °C": {"ωB97M-V": [-8.2, -5.2, -3.2], "PBE0-D3(BJ)": [-12.3, -8.5, -5.9], "r²SCAN-D4": [-14.2, -10.2, -7.3], "ωB97M(2)": [-8.5, -5.5, -3.4], "CCSD(T)": [-7.4, -4.6, -2.6]}, "notes_on_the_results": {"doubts": ["The fastest channel, N2O → N2 + O, needs a change of spin, so its real rate may be lower by many powers of ten."]}}}}, "simulated_growth": {"about": "Simulated every 25 °C. Growth is the metal's atoms a nm² in the last cycle, and counts from 0.15. It's unlimited, as in chemical vapour deposition, if it's over 30 or if a dose of the precursor by itself still deposits over a quarter as much after 200 to 1,900 s of it, on the shared steps, which lack any traps or routes that this cycle's add. That deposit may then still be changing, by tenfold or more. What one reactant deposits otherwise is named at about that share, and etching is a net loss of the metal. Such rates assume an endless supply of gas. Self-limited growth needn't be saturated, since the cycle may clear the residues that stop a reactant by itself. A window is where growth is self-limited, the metal's share of the deposit is within 9 at.% of the film's, the precursor doesn't go on depositing with its residues, and no foreign solid is named. One is named only if it's favoured at the end of every dose (in unlimited growth, of the precursor's), among the elements and the incomplete set of compounds, nearly all binary, that were calculated. The face also has to hold over one atom a nm² of each of its foreign elements, even if only in whole ligands, so a solid may be favoured within a window too. Of several, the one that gains most for each of its atoms is named, though another may be more stable. All four functionals put every checked deposition from a halide, a carbonyl or RuO4 too far uphill, by about half of its enthalpy's mean size, so a lack of growth, or etching, may be false even where they agree.", "doubt": "The precursor's carbon has no sink in the model's main runs, so any that stays shuts the face, and limits the growth by assumption. A lack of deposition by the precursor alone, or a window's upper end, is therefore no sign that it's stable. In the other limit, if its carbon can also become graphite with no barrier, which may be too easy, the precursor alone first goes on depositing at 525 °C in rev-vdW-DF2. Only bare C atoms and chains become graphite, so any other fragments can jam the face, and delay that by over 100 K. Near or below the simulated amounts of CN* and O*, DFT's layers rebuild the face or react, so their saturation is unsure, and a real face may go on reacting.", "rev-vdW-DF2": {"outcomes": {"50 to 450 °C": "no growth of Mo, with solid MoO2 favoured", "475 to 525 °C": "self-limited growth, with solid MoN favoured", "550 to 650 °C": "self-limited growth"}, "°C": [100, 150, 200, 250, 300, 350, 400], "Mo in a cycle": [0, 0, 0, 0, 0, 0, 0], "Mo from the precursor alone, with no sink for its carbon": [0, 0, 0, 0, 0, 0, 0], "Mo from the precursor alone, if its residues can form solids, and its carbon graphite, with no barrier": [0.0064, 0, 0, 0, 0, 0, 0], "C left in broken ligands by its first dose": [9.6, 9.5, 8.9, 8.9, 8.8, 8.6, 8.3], "at_400_°C_where_the_cycles_give_no_growth": {"left_on_each_nm2": {"O*": 15, "CN*": 6.8, "MoO(N(CH3)2)*": 0.14}, "most_limiting_step": "HCN* → HCN(g), in the dose and purge of Mo(N(CH3)2)4. Its barrier on the bare face is 3.36 eV. Made ten times faster both ways, it raises the growth a few cycles later from 1.7e-07 to 3e-06, the most of 33 tried that pile up no residue. Over the last 20 of 200 more cycles the mean growth is 2.3e-06 with that haste, and 1.7e-07 without."}}, "r²SCAN+rVV10": {"outcomes": {"50 to 525 °C": "no growth of Mo, with solid MoO2 favoured", "550 to 600 °C": "self-limited growth, with solid MoN favoured", "625 to 650 °C": "self-limited growth"}, "°C": [100, 150, 200, 250, 300, 350, 400], "Mo in a cycle": [0, 0, 0, 0, 0, 0, 0], "Mo from the precursor alone, with no sink for its carbon": [0, 0, 0, 0, 0, 0, 0], "Mo from the precursor alone, if its residues can form solids, and its carbon graphite, with no barrier": [0, 0, 0, 0, 0, 0, 0], "C left in broken ligands by its first dose": [8.2, 11, 9.1, 8.9, 8.9, 8.8, 8.7], "at_400_°C_where_the_cycles_give_no_growth": {"left_on_each_nm2": {"O*": 15, "CN*": 5.7, "MoO(N(CH3)2)*": 0.56}, "most_limiting_step": "Mo(N(CH3)2)* → Mo* + N(CH3)2*, in the dose and purge of Mo(N(CH3)2)4. Its barrier on the bare face is 0.46 eV. Made ten times faster both ways, it raises the growth a few cycles later from 6.3e-08 to 5.6e-07, the most of 32 tried that pile up no residue. Over the last 20 of 200 more cycles the mean growth is 5.6e-07 with that haste, and 6.3e-08 without. It makes a bare adatom, which real growth may not need."}}, "optB88-vdW": {"outcomes": {"50 to 450 °C": "no growth of Mo, with solid MoO2 favoured", "475 to 525 °C": "self-limited growth, with solid MoN favoured", "550 to 650 °C": "self-limited growth"}, "°C": [100, 150, 200, 250, 300, 350, 400], "Mo in a cycle": [0, 0, 0, 0, 0, 0, 0], "Mo from the precursor alone, with no sink for its carbon": [0, 0, 0, 0, 0, 0, 0], "Mo from the precursor alone, if its residues can form solids, and its carbon graphite, with no barrier": [0.027, 0, 0, 0, 0, 0, 0], "C left in broken ligands by its first dose": [10, 9.2, 8.9, 8.9, 8.8, 8.6, 8.1], "at_400_°C_where_the_cycles_give_no_growth": {"left_on_each_nm2": {"O*": 16, "CN*": 6.1, "MoO(N(CH3)2)*": 0.37}, "most_limiting_step": "None was confirmed. Making HCN* → HCN(g) ten times faster both ways raises the growth a few cycles later from 2.2e-06 to 2.2e-05, the most of 33 tried that pile up no residue, but that gain fades. Over the last 20 of 200 more cycles the mean growth is 2e-06 with that haste, and 1.7e-06 without. No other step was followed so long."}}, "RPBE": {"outcomes": {"50 to 450 °C": "no growth of Mo, with solid Mo4O11 favoured", "475 to 650 °C": "no growth of Mo"}, "°C": [100, 150, 200, 250, 300, 350, 400], "Mo in a cycle": [0, 0, 0, 0, 0, 0, 0], "Mo from the precursor alone, with no sink for its carbon": [0, 0, 0, 0, 0, 0, 0], "Mo from the precursor alone, if its residues can form solids, and its carbon graphite, with no barrier": [0, 0, 0, 0, 0, 0, 0], "C left in broken ligands by its first dose": [2.9, 2.5, 2.5, 2.6, 2.0, 1.5, 1.1], "at_400_°C_where_the_cycles_give_no_growth": {"left_on_each_nm2": {"O*": 14, "CN*": 1.9}, "most_limiting_step": "The face is still slowly filling with C and N, of which the doses remove less than they bring."}}, "rev-vdW-DF2, if every adsorbate crowds every other": {"50 °C": "no growth of Mo, with solid MoO2 favoured", "75 to 275 °C": "no growth of Mo, with solid C favoured", "300 to 650 °C": "no growth of Mo, with solid MoO2 favoured"}}, "one_simulated_cycle": {"about": "Cycle 100 of rev-vdW-DF2's simulation at 475 °C, on each nm². Only the largest amounts are given.", "doses": [{"dose": "Mo(N(CH3)2)4", "gases_given_off_less_taken_up": {"H2(g)": 4.3, "CO(g)": 1.8, "Mo(N(CH3)2)4(g)": -0.36, "CO2(g)": 0.32, "N2(g)": 0.23, "HCN(g)": 0.024}, "left_after_its_purge": {"O*": 13, "CN*": 5.8, "N*": 1.1, "C*": 0.4, "C2*": 0.22}}, {"dose": "N2O", "gases_given_off_less_taken_up": {"N2(g)": 14000000, "N2O(g)": -14000000, "O2(g)": 7300000, "CO2(g)": 0.73}, "left_after_its_purge": {"O*": 15, "CN*": 5.9}}]}, "simulated_window_up_to_400_°C": {"rev-vdW-DF2": "none", "r²SCAN+rVV10": "none", "optB88-vdW": "none", "RPBE": "none", "agreement": "No functional has one.", "rev-vdW-DF2, if every adsorbate crowds every other": "none"}}